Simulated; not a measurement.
{"material": "amorphous SiO₂/largely crystalline HfO₂ with an oxide layer of 75% Zr and 25% Dy", "family": "dipole layers between amorphous silica and largely crystalline hafnia", "design": {"dopant": "Dy", "codopant": "Zr", "share": 75}, "added_cations_1e14_per_cm2": {"Dy": 1.81, "Zr": 5.44}, "method": "Learned potentials made this structure. NEP89 quenched the two films, and PET-MAD relaxed them, and then, with every mass set to 25 u, melted the middle of the stack at 5000 K, held it at 3200 K for 4.5 ps, cooled it to 1400 K in 9 ps and then to 100 K, and relaxed it. r²SCAN in our DFT code at 500 eV (PAW, Γ point, dipole correction) then relaxed it for up to 12 steps, towards 0.12 eV/Å. Atoms tagged 0 stayed where the potentials put them, and those tagged 2 moved as one body. The undoped stacks' and crystalline oxides' values were calculated beforehand in our DFT code, with the same PAW files. A threshold shift is the vacuum step of a blank, which is the same stack with a layer of HfO₂, less this stack's. The learned potential is poor for open 4f shells, so it melted Y in place of Dy, and only the DFT relaxation tells the two apart. There Dy is trivalent, with its 4f electrons held in the core, so their levels are left out of the gap.", "check_against_measurements": "This method missed its check: for six elements, differences between mean shifts were 0.32 V off, where 0.25 was allowed and predicting no change gives 0.44. That supports a large change's direction, and not its size. The other quantities are unchecked. Measured with Dy alone, in other stacks: about −0.25 V from a 1 nm cap, of which an unknown share reached the interface (Van Elshocht et al., Journal of Vacuum Science and Technology B 27, 209, 2009). No measured shift was compared for Zr.", "limits": "There is no silicon channel, gate metal or fixed charge, and the layer was put at the interface by hand. The potentials have no explicit long-range electrostatics. PET-MAD's energies favour large dipoles more than r²SCAN's do, so it probably exaggerates differences between layers. The slab's free faces can set its gap. The melt's height is fixed by an assumed volume for each oxide, which the added thickness mostly repeats.", "note": "This is one small glass. Its step scatters from glass to glass by 0.6 to 1.2 V, depending on the layer, so only the mean of many is a prediction. A state's shares are as our DFT code divides it among the atoms, and another division would give other shares.", "caution": "Some of these results are doubtful; see the notes after them.", "zero_of_the_shifts": "The blank only adds HfO₂ to HfO₂, which should shift nothing, yet its vacuum step lies 0.26 ± 0.05 V from that of the stack with no layer, for an unknown cause. So the zero of these shifts is unsure by about that much, and those from the blank were mostly more negative than the measured ones. This layer's mean shift is negative from the blank and positive from the stack with no layer, so the calculation doesn't show which way it moves a threshold.", "threshold_shift_of_all_cells_V": {"mean": -0.199, "standard_error": 0.063, "cells": 128, "mean_from_the_stack_with_no_layer": 0.065}, "r2SCAN": {"vacuum_step_hafnia_less_silica_eV": -0.572, "slab_gap_eV": 4.298, "highest_filled_state_shares": {"Si": 0.0, "O": 0.95, "Hf": 0.05, "Zr": 0.0, "Dy": 0.0}, "lowest_empty_state_shares": {"Si": 0.0, "O": 0.39, "Hf": 0.3, "Zr": 0.3, "Dy": 0.0}, "threshold_shift_V": -0.971, "largest_force_left_eV_per_angstrom": 0.854, "dopants": {"Dy": {"effective_coordination_number": 5.36, "oxygen_bond_angstrom": 2.249, "share_of_its_oxygens_on_Si": 0.11, "share_of_its_oxygens_on_Hf": 0.56}, "Zr": {"effective_coordination_number": 5.45, "oxygen_bond_angstrom": 2.084, "share_of_its_oxygens_on_Si": 0.19, "share_of_its_oxygens_on_Hf": 0.65}}, "Si_O_Si_bridges": 45, "oxygens_on_one_Si": 6, "O_O_bonds": 0}, "structure_from_the_learned_potentials": {"cell_angstrom": [10.5, 10.5, 29.0], "elements": "Si O Si Si Si O O O O Si O O Si O O O O O Si O O Si O O Si Si O Si O Si O O O O Si O O Si O Si O O O Si Si O Si Si Si O Si O O O Si O O O O O O O O Si O O O O O Si O O Hf O Hf O O O O O O Hf O O O Hf Hf O Hf O O Hf Hf Hf O O Hf O Hf O O Hf Hf Hf O Hf O O O Hf O O Hf Hf Hf O O O O O O Hf O O Hf O O O O O O O O O O Hf O O Hf Hf O O O O O Zr O O O O O O O Dy O O Zr O Zr Zr O Zr Dy O O O Zr", "tags": "00001001110001000001110011011001110110111000011011000011100110111100100022121212221221212222211121112112212222112212212112211122222111111211111111111111111111111111111", "positions_angstrom": [[8.664, 9.329, 6.228], [10.185, 8.838, 6.167], [7.684, 6.596, 6.081], [7.259, 2.282, 8.507], [7.868, 8.736, 11.592], [2.057, 10.131, 6.149], [5.978, 1.662, 7.713], [2.746, 5.477, 11.511], [4.2, 7.562, 12.026], [2.856, 2.423, 9.031], [9.453, 3.037, 5.234], [3.985, 9.291, 7.624], [4.941, 5.082, 6.254], [9.896, 10.226, 9.277], [10.035, 4.465, 7.483], [1.264, 8.725, 8.212], [8.048, 9.364, 7.748], [1.68, 3.224, 8.28], [7.469, 8.053, 8.547], [1.815, 0.964, 12.744], [3.539, 7.32, 9.499], [1.41, 1.092, 11.191], [6.226, 5.941, 5.738], [8.746, 0.332, 5.617], [5.293, 4.418, 9.19], [3.895, 6.469, 10.838], [8.416, 2.32, 7.391], [9.125, 0.645, 10.368], [4.214, 3.229, 9.27], [5.539, 1.998, 6.167], [4.389, 0.881, 5.897], [0.482, 6.309, 12.389], [0.264, 8.113, 10.632], [7.891, 1.471, 9.753], [3.386, 0.126, 6.938], [2.379, 2.192, 10.556], [0.602, 5.001, 9.955], [2.026, 5.938, 6.101], [8.502, 10.233, 11.55], [4.867, 9.116, 11.889], [6.763, 3.726, 9.106], [6.88, 1.986, 5.244], [7.811, 8.13, 5.48], [4.512, 8.522, 8.925], [0.859, 4.606, 8.397], [10.33, 1.5, 11.049], [0.719, 3.388, 13.908], [1.22, 8.806, 6.591], [1.106, 5.14, 11.481], [5.115, 5.44, 10.464], [9.922, 4.499, 5.854], [8.8, 5.603, 5.459], [1.813, 5.718, 7.702], [5.887, 7.891, 8.406], [10.472, 7.825, 12.22], [0.104, 4.48, 14.884], [6.423, 8.815, 12.267], [4.932, 5.23, 7.858], [3.539, 5.602, 5.636], [1.727, 10.206, 10.408], [8.061, 3.703, 15.339], [0.9, 5.006, 5.338], [4.775, 9.442, 10.27], [0.677, 9.276, 9.594], [7.844, 8.107, 10.098], [8.866, 7.832, 12.47], [4.967, 3.49, 5.943], [1.839, 7.519, 5.848], [0.69, 8.851, 13.22], [8.409, 1.913, 5.82], [7.998, 6.759, 7.695], [3.024, 1.074, 8.182], [6.333, 5.173, 22.24], [7.444, 3.423, 21.95], [4.875, 10.251, 19.683], [10.166, 10.421, 21.752], [0.888, 1.816, 20.176], [7.775, 1.674, 23.764], [9.244, 7.152, 15.579], [4.966, 1.671, 23.716], [10.165, 3.416, 21.748], [3.668, 10.42, 23.339], [2.327, 6.878, 18.69], [2.196, 10.42, 21.947], [7.446, 10.425, 21.95], [2.132, 8.925, 18.338], [1.081, 1.67, 22.229], [0.932, 5.056, 20.099], [1.083, 8.67, 22.232], [2.524, 8.672, 23.762], [2.524, 1.673, 23.755], [8.921, 3.421, 23.337], [1.083, 5.169, 22.23], [10.258, 3.444, 19.472], [7.192, 1.286, 16.246], [7.109, 8.66, 16.34], [6.334, 8.675, 22.238], [6.397, 3.195, 18.144], [0.044, 6.762, 19.304], [0.155, 5.448, 17.642], [4.917, 10.423, 21.756], [4.246, 6.855, 19.798], [9.284, 5.326, 16.147], [8.92, 10.423, 23.339], [7.777, 5.172, 23.766], [2.785, 1.586, 17.481], [10.218, 1.672, 23.708], [4.967, 5.172, 23.714], [2.195, 6.92, 21.948], [6.33, 1.674, 22.239], [8.782, 7.731, 18.762], [5.507, 5.415, 15.084], [3.669, 6.92, 23.34], [3.666, 3.42, 23.339], [10.294, 0.217, 19.652], [10.164, 6.92, 21.748], [4.967, 8.67, 23.712], [4.67, 8.438, 15.641], [2.524, 5.17, 23.76], [2.293, 3.172, 14.254], [9.209, 2.801, 17.656], [8.923, 6.921, 23.34], [7.777, 8.677, 23.765], [2.16, 0.642, 15.424], [4.882, 3.326, 19.467], [6.02, 5.257, 20.143], [4.916, 6.921, 21.755], [10.219, 5.169, 23.705], [4.916, 3.421, 21.756], [2.196, 3.422, 21.943], [10.219, 8.666, 23.708], [5.32, 6.891, 18.106], [0.73, 8.763, 20.003], [6.006, 8.494, 20.142], [3.744, 1.583, 19.29], [5.887, 6.993, 16.212], [3.612, 4.912, 19.459], [7.445, 6.924, 21.955], [7.527, 1.538, 18.579], [7.369, 6.325, 19.057], [1.284, 0.267, 18.197], [3.447, 8.78, 19.918], [8.919, 1.822, 19.971], [2.847, 5.549, 15.979], [7.464, 5.786, 17.14], [2.331, 4.913, 17.738], [6.235, 10.453, 18.236], [8.939, 10.462, 18.178], [0.761, 3.814, 12.327], [9.643, 10.379, 15.537], [3.776, 10.052, 17.674], [8.914, 5.205, 19.591], [4.777, 3.072, 13.851], [5.893, 3.291, 15.927], [10.338, 2.013, 14.167], [6.139, 1.6, 20.153], [3.623, 1.479, 13.944], [0.478, 8.197, 17.461], [9.132, 8.77, 16.834], [5.525, 10.08, 16.398], [4.565, 1.284, 15.758], [8.984, 2.023, 15.862], [3.626, 5.014, 14.114], [1.389, 3.056, 17.937], [3.905, 3.365, 17.379], [4.334, 10.303, 12.838], [0.686, 0.047, 14.293]]}, "structure_after_r2SCAN": {"cell_angstrom": [10.5, 10.5, 29.0], "elements": "Si O Si Si Si O O O O Si O O Si O O O O O Si O O Si O O Si Si O Si O Si O O O O Si O O Si O Si O O O Si Si O Si Si Si O Si O O O Si O O O O O O O O Si O O O O O Si O O Hf O Hf O O O O O O Hf O O O Hf Hf O Hf O O Hf Hf Hf O O Hf O Hf O O Hf Hf Hf O Hf O O O Hf O O Hf Hf Hf O O O O O O Hf O O Hf O O O O O O O O O O Hf O O Hf Hf O O O O O Zr O O O O O O O Dy O O Zr O Zr Zr O Zr Dy O O O Zr", "tags": "00001001110001000001110011011001110110111000011011000011100110111100100022121212221221212222211121112112212222112212212112211122222111111211111111111111111111111111111", "positions_angstrom": [[8.664, 9.329, 6.228], [10.185, 8.838, 6.167], [7.684, 6.596, 6.081], [7.259, 2.282, 8.507], [7.873, 8.666, 11.583], [2.057, 10.131, 6.149], [5.978, 1.662, 7.713], [2.69, 5.428, 11.388], [4.142, 7.493, 11.982], [2.83, 2.398, 9.058], [9.453, 3.037, 5.234], [3.985, 9.291, 7.624], [4.941, 5.082, 6.254], [9.852, 10.134, 9.308], [10.035, 4.465, 7.483], [1.264, 8.725, 8.212], [8.048, 9.364, 7.748], [1.68, 3.224, 8.28], [7.469, 8.053, 8.547], [1.885, 0.714, 12.726], [3.521, 7.31, 9.445], [1.426, 0.954, 11.218], [6.226, 5.941, 5.738], [8.746, 0.332, 5.617], [5.274, 4.399, 9.186], [3.844, 6.44, 10.772], [8.416, 2.32, 7.391], [9.11, 0.596, 10.385], [4.182, 3.225, 9.269], [5.539, 1.998, 6.167], [4.389, 0.881, 5.897], [0.401, 6.147, 12.365], [0.261, 7.968, 10.571], [7.92, 1.482, 9.741], [3.386, 0.126, 6.938], [2.381, 2.081, 10.568], [0.52, 4.963, 9.926], [2.026, 5.938, 6.101], [8.396, 10.202, 11.528], [4.888, 8.998, 11.874], [6.746, 3.718, 9.098], [6.88, 1.986, 5.244], [7.811, 8.13, 5.48], [4.512, 8.522, 8.925], [0.859, 4.606, 8.397], [10.355, 1.385, 11.06], [0.827, 3.179, 13.783], [1.22, 8.806, 6.591], [1.062, 5.034, 11.434], [5.086, 5.424, 10.445], [9.922, 4.499, 5.854], [8.8, 5.603, 5.459], [1.813, 5.718, 7.702], [5.887, 7.891, 8.406], [10.498, 7.696, 12.174], [0.142, 4.195, 14.788], [6.422, 8.605, 12.249], [4.932, 5.23, 7.858], [3.539, 5.602, 5.636], [1.723, 10.105, 10.371], [8.076, 3.591, 15.021], [0.9, 5.006, 5.338], [4.8, 9.399, 10.27], [0.642, 9.194, 9.602], [7.868, 8.053, 10.083], [8.904, 7.81, 12.451], [4.967, 3.49, 5.943], [1.839, 7.519, 5.848], [0.848, 8.675, 13.089], [8.409, 1.913, 5.82], [7.998, 6.759, 7.695], [3.024, 1.074, 8.182], [6.508, 4.938, 21.871], [7.62, 3.188, 21.58], [4.849, 10.272, 19.289], [10.341, 10.186, 21.383], [1.023, 1.602, 19.829], [7.95, 1.439, 23.394], [9.358, 6.902, 15.24], [5.141, 1.435, 23.346], [10.34, 3.181, 21.379], [3.844, 10.185, 22.969], [2.337, 6.792, 18.23], [2.372, 10.184, 21.577], [7.621, 10.19, 21.581], [2.231, 8.768, 17.711], [1.256, 1.435, 21.86], [1.091, 4.785, 19.752], [1.258, 8.435, 21.862], [2.699, 8.436, 23.392], [2.699, 1.438, 23.386], [9.096, 3.185, 22.967], [1.258, 4.934, 21.861], [10.405, 3.165, 19.144], [7.272, 1.139, 15.989], [7.272, 8.575, 15.882], [6.509, 8.439, 21.869], [6.528, 2.997, 17.805], [0.084, 6.465, 19.171], [0.267, 5.376, 17.362], [5.092, 10.188, 21.386], [4.366, 6.776, 19.427], [9.319, 5.141, 15.978], [9.095, 10.188, 22.969], [7.952, 4.936, 23.397], [2.869, 1.517, 17.195], [10.393, 1.436, 23.339], [5.142, 4.937, 23.345], [2.37, 6.685, 21.579], [6.505, 1.438, 21.87], [9.125, 7.512, 18.164], [5.586, 5.32, 14.758], [3.844, 6.684, 22.971], [3.842, 3.185, 22.97], [10.431, -0.022, 19.276], [10.339, 6.684, 21.379], [5.142, 8.435, 23.342], [4.782, 8.347, 15.324], [2.699, 4.935, 23.391], [2.423, 3.088, 14.042], [9.304, 2.684, 17.321], [9.098, 6.686, 22.97], [7.952, 8.442, 23.396], [2.319, 0.727, 15.363], [5.045, 3.27, 19.136], [6.2, 5.058, 19.728], [5.091, 6.686, 21.386], [10.394, 4.933, 23.336], [5.091, 3.186, 21.387], [2.371, 3.187, 21.574], [10.394, 8.431, 23.338], [5.373, 6.797, 17.7], [0.808, 8.526, 19.458], [6.334, 8.039, 19.743], [3.836, 1.501, 19.044], [6.039, 6.897, 15.85], [3.728, 4.843, 19.132], [7.62, 6.689, 21.586], [7.644, 1.323, 18.218], [7.424, 6.389, 18.782], [1.478, 0.127, 17.974], [3.619, 8.658, 19.478], [9.052, 1.584, 19.604], [2.878, 5.402, 15.653], [7.508, 5.69, 16.87], [2.403, 4.813, 17.423], [6.339, 10.203, 17.957], [9.087, 10.246, 17.816], [0.787, 3.663, 12.208], [9.506, 10.294, 15.119], [3.882, 10.002, 17.319], [8.984, 5.166, 19.384], [4.859, 3.017, 13.544], [5.966, 3.204, 15.636], [10.556, 1.755, 14.021], [6.27, 1.433, 19.792], [3.724, 1.436, 13.758], [0.988, 8.8, 16.042], [9.325, 8.591, 16.344], [5.687, 9.973, 16.061], [4.76, 1.237, 15.478], [9.031, 1.923, 15.494], [3.723, 4.938, 13.811], [1.466, 2.93, 17.637], [4.015, 3.272, 17.112], [4.425, 10.207, 12.795], [0.877, -0.296, 14.407]]}, "notes_on_the_results": {"known_limit": "Where our DFT code holds a lanthanide's 4f shell in the core, it uses pslibrary's PAW files with an added f projector. That projector was set by agreement with VASP, so a repeat in VASP isn't wholly independent. "}, "run_times": ["melt and quench of 2 cells with the learned potential PET-MAD, 64 runs (167 atoms): 2,020 to 5,222 s each on 4 vCPUs (AMD EPYC, Intel Xeon).", "r²SCAN relaxation in our DFT code, 128 runs (167 atoms): 122 to 805 s each on 16 vCPUs (AMD EPYC, Intel Xeon).", "HSE06 single point in our DFT code, 4 runs (167 atoms): 458 to 646 s each on 16 vCPUs (AMD EPYC)."]}